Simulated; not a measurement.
{"formula": "NaNiPu2S4", "space_group": "Cmcm", "property": "Bader charges", "method": {"name": "r²SCAN, with Bader's analysis of the density", "program": "our DFT code", "known_error": "In our tests on over 100 crystals, our DFT code's and VASP's mean charges of an element differed by 0.01 e in the median, and by about 0.3 e at most, in perchlorates, where our DFT code's match a calculation with all the electrons."}, "notes": ["Sites are numbered by element in the order of the structure's list, and are given only where an element's atoms differ by 0.05 e or more.", "A Bader charge is not an oxidation state: in a salt it's usually smaller, and in an alloy it also counts how the atoms share the space.", "Our own script averages the atoms' charges, and gives any maximum of the density on a bond between two like atoms of a non-metal or metalloid to those atoms.", "Electrons between the atoms, as in an electride, count as an atom's unless the density has a maximum there.", "The values leave out spin–orbit coupling.", "The remaining notes are on the crystal's structure and ground state.", "A partly filled 5f shell has several states in r²SCAN, and a calculation can end in one that is up to 0.1 eV per atom above the lowest, with another gap and another ranking of the magnetic orders. In our tests, r²SCAN's volumes for metals with moments on plutonium ran from 6% too small to 10% too large.", "The ground state's moments on plutonium are the spins alone, without the orbital moments that spin–orbit coupling brings. The real moments on plutonium, and their order, may be quite different, and in many such metals they vanish.", "DFT can miss strong correlation in the 5f bands of plutonium, so the real states at the Fermi level may be quite different.", "Without a U, r²SCAN can turn an insulating sulfide or selenide with moments into a metal, as r²SCAN did GaV₄S₈ in our tests, though most such metals had no gap in HSE06 either.", "r²SCAN can give a metal moments that are too large, or that the real one lacks, and can choose the wrong order."], "caution": "The crystal's structure or ground state is in some doubt; see the notes after the results.", "values": {"mean_charges_e": {"Na": 0.9, "Ni": 0.43, "Pu": 1.75, "S": -1.21}, "charges_of_unlike_sites_e": {"S1": -1.29, "S2": -1.13, "S3": -1.21}, "mean_basin_volumes_Å3": {"Na": 10.7, "Ni": 13.2, "Pu": 19.8, "S": 28.8}}, "structure": {"cell": {"a": 3.943, "b": 13.377, "c": 13.558}, "sites": [["Na", "4c", 0, 0.1095, 0.25], ["Ni", "4c", 0, 0.8438, 0.25], ["Pu", "8f", 0, 0.3653, 0.0615], ["S", "4a", 0, 0, 0], ["S", "4c", 0, 0.433, 0.25], ["S", "8f", 0, 0.266, 0.6206]], "relaxed_in": "r²SCAN", "starting_structure": "a calculated one from the Alexandria database"}, "ground_state": {"method": "r²SCAN", "program": "our DFT code", "energy_above_hull_meV_per_atom": 61, "magnetic_order": "ferrimagnetic", "kind_of_order_is_decided_in_this_method": false}, "notes_on_the_results": {"notes": ["The remaining notes are on the crystal's structure and ground state.", "The magnetic order is undecided, since the lowest states are too close to rank with confidence.", "Spin–orbit coupling takes the ground state's density of states at the Fermi level from 0.40 to 0.85 per eV per atom. So large a change may come from a sharp peak, and is then unreliable."]}, "run_times": {"this_property": ["Our DFT code, r²SCAN single point with Bader charges (16 atoms, 324 k-points, spin-polarised): 3.0 min on 16 vCPUs (Intel Xeon)."]}}